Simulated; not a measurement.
{"series": "the In vacancy in a stack of Al₂O₃ on cation-terminated In₀.₅Ga₀.₅As(001), by its depth at interface 2, the lower cation-terminated (001) face of In₀.₅Ga₀.₅As under Al₂O₃", "what_changes": "its depth, and with it the local bonds and strain, and the potential of any built-in field, which in a glass is an accident of this small cell", "about": "These values are gathered from the members' own records, and the series may have further members that aren't given here. A pair of members is compared in the methods that have both. The methods disagree on it if two put it in opposite orders, each by more than any stated margin, and it's otherwise too close to tell if one is within that margin. Signs are counted likewise. A percentage is null where the mean size is within the margin. Agreement between methods doesn't show that they're right.", "quantities": [{"quantity": "the level +2/+1, in eV over the valence edge of In₀.₅Ga₀.₅As", "methods_and_checks": ["Plane-wave PAW DFT, with waves that fade out about a cutoff of 510 eV and end at 561, the one k-point (¼, ¼, ¼) and 0.01 eV of Gaussian smearing. The meta-GGA r²SCAN and the screened hybrid HSE06 each relaxed all the atoms, at a fixed lattice. Each cell is a periodic stack of 200 to 350 atoms or so, and a charge's images are corrected for in a model of layered dielectrics. Each charge has the lowest form that a search found near that site with the charge kept at the defect. Where a level lies outside the stack's gap, one of its charges is only metastable, and may lie several eV over a form that gives its carrier to the bands. A layer's band edges are calculated apart, in the same functional on a k-mesh, and lined up by the potential at its inner atoms. They are the bulk material's, and lack a thin layer's confinement, though a monolayer's are those of the lone sheet. A crystal's have r²SCAN's shift from spin–orbit coupling, which nothing else has, and a glass's lie in the tails of its bands. Against 10 measured levels of dangling bonds at Si and SiC under SiO₂, HSE06 was 0.58 eV off on average (28% of the gap). That failed our check, as it did no better between like cases than predicting no change. On Si its +1/0 levels were on average 0.31 eV too low (28%), and its 0/−1 levels 0.13 eV too high (12%). On SiC those of a C adatom over a second-layer C, which may not be the measured centre, were 2.01 eV too high (62%). Against 46 measured levels of main-group defects in bulk crystals, placed in the middle of such stacks' channels, HSE06 gave a value for 43, and was 0.13 eV off on average (7% of the gap). That missed our marks, but beat predicting no change between like cases. Against 24 measured levels of transition metals placed likewise, HSE06 was 0.18 eV off on average (13% of the gap). That passed our check. Against 9 measured levels in insulators, which are less surely assigned, HSE06 gave a value for 7, and was 0.54 eV off on average (8% of the insulator's calculated gap), mostly too low. That missed our marks, but beat predicting no change between like cases. Against 36 measured valence offsets at insulators, HSE06 was 0.73 eV off on average (36% of their size), mostly too low. That missed our marks, but beat predicting no change between like cases. HSE06's isotropic hyperfine couplings were a median of 22% from 9 measured ones. That missed our marks, but beat predicting no change between like cases. On Al₂O₃ on cation-terminated In₀.₅Ga₀.₅As(001): The disorder of so small a cell leaves a built-in field of about 0.5 V/nm in the film, in HSE06, which shifts its levels with depth."], "members": [{"member": "0.3 Å into the In₀.₅Ga₀.₅As from interface 2, the lower cation-terminated (001) face of In₀.₅Ga₀.₅As under Al₂O₃ (at In1, which was bonded to three O and two As)", "note": "In HSE06's charge +1 a neighbouring As has moved into the vacant site and left its own, which makes another defect. So a level between such a charge and another joins two different defects. In HSE06 these atoms have left their sites in the clean stack, by up to 3.4 Å: in charge +2, As16 and O251; in charge +1, 0, −1, −2 and −3, O251. The energies and levels of such a charge include that rearrangement. In charge +2 the atoms ended in different forms in HSE06 and r²SCAN, so part of their difference is one of structure. In HSE06's charge −1 the stack has rebonded well beyond the defect, and an atom over 5 Å away has moved by over 1 Å. Its energy and levels include that rearrangement. A cell of twice the area moves HSE06's energy of charge 0 by -0.16 eV and −1 by -0.18 eV, so the values aren't converged to better than that. In a cell of twice the area, charge +1 relaxed to other bonds, which is part of its change there. "}, {"member": "3.3 Å into the In₀.₅Ga₀.₅As from interface 2, the lower cation-terminated (001) face of In₀.₅Ga₀.₅As under Al₂O₃ (at In17, which was bonded to four As)", "note": "In HSE06 these two charges are never the lowest together. In HSE06's charge +3, +2 and +1 a neighbouring As has moved into the vacant site and left its own, which makes another defect. So a level between such a charge and another joins two different defects. In HSE06 these atoms have left their sites in the clean stack, by up to 2.8 Å: in charge 0 and −1, Ga2. The energies and levels of such a charge include that rearrangement. In HSE06's charge +3, +2, 0 and −1 one of the stack's own H atoms has left its bond (Ga2–H122), which makes another defect. Its energy and levels include that reaction.", "HISS": -0.31, "TASK": -0.57, "r²SCAN": -0.5}, {"member": "6.4 Å into the In₀.₅Ga₀.₅As from interface 2, the lower cation-terminated (001) face of In₀.₅Ga₀.₅As under Al₂O₃ (at In33, which was bonded to four As)", "note": "In HSE06 these two charges are never the lowest together. In HSE06's charge +3, +2, +1 and 0 a neighbouring As has moved into the vacant site and left its own, which makes another defect. So a level between such a charge and another joins two different defects.", "HSE06": -0.29, "HISS": -0.04, "r²SCAN": -0.48}, {"member": "9.3 Å into the In₀.₅Ga₀.₅As from interface 2, the lower cation-terminated (001) face of In₀.₅Ga₀.₅As under Al₂O₃ (at In51, which was bonded to four As)", "note": "In HSE06 these two charges are never the lowest together. In HSE06's charge +3, +2, +1 and 0 a neighbouring As has moved into the vacant site and left its own, which makes another defect. So a level between such a charge and another joins two different defects. In charge +2 the atoms ended in different forms in HSE06 and r²SCAN, so part of their difference is one of structure. A cell of twice the area moves HSE06's energy of charge 0 by +0.17 eV, so the values aren't converged to better than that.", "HISS": 0.06}]}, {"quantity": "the level +1/0, in eV over the valence edge of In₀.₅Ga₀.₅As", "methods_and_checks": ["Plane-wave PAW DFT, with waves that fade out about a cutoff of 510 eV and end at 561, the one k-point (¼, ¼, ¼) and 0.01 eV of Gaussian smearing. The meta-GGA r²SCAN and the screened hybrid HSE06 each relaxed all the atoms, at a fixed lattice. Each cell is a periodic stack of 200 to 350 atoms or so, and a charge's images are corrected for in a model of layered dielectrics. Each charge has the lowest form that a search found near that site with the charge kept at the defect. Where a level lies outside the stack's gap, one of its charges is only metastable, and may lie several eV over a form that gives its carrier to the bands. A layer's band edges are calculated apart, in the same functional on a k-mesh, and lined up by the potential at its inner atoms. They are the bulk material's, and lack a thin layer's confinement, though a monolayer's are those of the lone sheet. A crystal's have r²SCAN's shift from spin–orbit coupling, which nothing else has, and a glass's lie in the tails of its bands. Against 10 measured levels of dangling bonds at Si and SiC under SiO₂, HSE06 was 0.58 eV off on average (28% of the gap). That failed our check, as it did no better between like cases than predicting no change. On Si its +1/0 levels were on average 0.31 eV too low (28%), and its 0/−1 levels 0.13 eV too high (12%). On SiC those of a C adatom over a second-layer C, which may not be the measured centre, were 2.01 eV too high (62%). Against 46 measured levels of main-group defects in bulk crystals, placed in the middle of such stacks' channels, HSE06 gave a value for 43, and was 0.13 eV off on average (7% of the gap). That missed our marks, but beat predicting no change between like cases. Against 24 measured levels of transition metals placed likewise, HSE06 was 0.18 eV off on average (13% of the gap). That passed our check. Against 9 measured levels in insulators, which are less surely assigned, HSE06 gave a value for 7, and was 0.54 eV off on average (8% of the insulator's calculated gap), mostly too low. That missed our marks, but beat predicting no change between like cases. Against 36 measured valence offsets at insulators, HSE06 was 0.73 eV off on average (36% of their size), mostly too low. That missed our marks, but beat predicting no change between like cases. HSE06's isotropic hyperfine couplings were a median of 22% from 9 measured ones. That missed our marks, but beat predicting no change between like cases. On Al₂O₃ on cation-terminated In₀.₅Ga₀.₅As(001): The disorder of so small a cell leaves a built-in field of about 0.5 V/nm in the film, in HSE06, which shifts its levels with depth."], "members": [{"member": "0.3 Å into the In₀.₅Ga₀.₅As from interface 2, the lower cation-terminated (001) face of In₀.₅Ga₀.₅As under Al₂O₃ (at In1, which was bonded to three O and two As)", "note": "In HSE06 these two charges are never the lowest together. In HSE06's charge +1 a neighbouring As has moved into the vacant site and left its own, which makes another defect. So a level between such a charge and another joins two different defects. In HSE06 these atoms have left their sites in the clean stack, by up to 3.4 Å: in charge +2, As16 and O251; in charge +1, 0, −1, −2 and −3, O251. The energies and levels of such a charge include that rearrangement. In charge +2 the atoms ended in different forms in HSE06 and r²SCAN, so part of their difference is one of structure. In HSE06's charge −1 the stack has rebonded well beyond the defect, and an atom over 5 Å away has moved by over 1 Å. Its energy and levels include that rearrangement. A cell of twice the area moves HSE06's energy of charge 0 by -0.16 eV and −1 by -0.18 eV, so the values aren't converged to better than that. In a cell of twice the area, charge +1 relaxed to other bonds, which is part of its change there. ", "TASK": 0.8}, {"member": "3.3 Å into the In₀.₅Ga₀.₅As from interface 2, the lower cation-terminated (001) face of In₀.₅Ga₀.₅As under Al₂O₃ (at In17, which was bonded to four As)", "note": "In HSE06 these two charges are never the lowest together. In HSE06's charge +3, +2 and +1 a neighbouring As has moved into the vacant site and left its own, which makes another defect. So a level between such a charge and another joins two different defects. In HSE06 these atoms have left their sites in the clean stack, by up to 2.8 Å: in charge 0 and −1, Ga2. The energies and levels of such a charge include that rearrangement. In HSE06's charge +3, +2, 0 and −1 one of the stack's own H atoms has left its bond (Ga2–H122), which makes another defect. Its energy and levels include that reaction.", "HSE06": 0.5, "HISS": 0.5, "TASK": 0.1}, {"member": "6.4 Å into the In₀.₅Ga₀.₅As from interface 2, the lower cation-terminated (001) face of In₀.₅Ga₀.₅As under Al₂O₃ (at In33, which was bonded to four As)", "note": "In HSE06 these two charges are never the lowest together. In HSE06's charge +3, +2, +1 and 0 a neighbouring As has moved into the vacant site and left its own, which makes another defect. So a level between such a charge and another joins two different defects.", "HSE06": 0.71, "HISS": 0.94, "TASK": 0.62, "r²SCAN": 0.43}, {"member": "9.3 Å into the In₀.₅Ga₀.₅As from interface 2, the lower cation-terminated (001) face of In₀.₅Ga₀.₅As under Al₂O₃ (at In51, which was bonded to four As)", "note": "In HSE06 these two charges are never the lowest together. In HSE06's charge +3, +2, +1 and 0 a neighbouring As has moved into the vacant site and left its own, which makes another defect. So a level between such a charge and another joins two different defects. In charge +2 the atoms ended in different forms in HSE06 and r²SCAN, so part of their difference is one of structure. A cell of twice the area moves HSE06's energy of charge 0 by +0.17 eV, so the values aren't converged to better than that.", "HSE06": 0.69, "HISS": 0.93, "TASK": 0.6, "r²SCAN": 0.42}]}, {"quantity": "the level +1/−1, in eV over the valence edge of In₀.₅Ga₀.₅As", "methods_and_checks": ["Plane-wave PAW DFT, with waves that fade out about a cutoff of 510 eV and end at 561, the one k-point (¼, ¼, ¼) and 0.01 eV of Gaussian smearing. The meta-GGA r²SCAN and the screened hybrid HSE06 each relaxed all the atoms, at a fixed lattice. Each cell is a periodic stack of 200 to 350 atoms or so, and a charge's images are corrected for in a model of layered dielectrics. Each charge has the lowest form that a search found near that site with the charge kept at the defect. Where a level lies outside the stack's gap, one of its charges is only metastable, and may lie several eV over a form that gives its carrier to the bands. A layer's band edges are calculated apart, in the same functional on a k-mesh, and lined up by the potential at its inner atoms. They are the bulk material's, and lack a thin layer's confinement, though a monolayer's are those of the lone sheet. A crystal's have r²SCAN's shift from spin–orbit coupling, which nothing else has, and a glass's lie in the tails of its bands. Against 10 measured levels of dangling bonds at Si and SiC under SiO₂, HSE06 was 0.58 eV off on average (28% of the gap). That failed our check, as it did no better between like cases than predicting no change. On Si its +1/0 levels were on average 0.31 eV too low (28%), and its 0/−1 levels 0.13 eV too high (12%). On SiC those of a C adatom over a second-layer C, which may not be the measured centre, were 2.01 eV too high (62%). Against 46 measured levels of main-group defects in bulk crystals, placed in the middle of such stacks' channels, HSE06 gave a value for 43, and was 0.13 eV off on average (7% of the gap). That missed our marks, but beat predicting no change between like cases. Against 24 measured levels of transition metals placed likewise, HSE06 was 0.18 eV off on average (13% of the gap). That passed our check. Against 9 measured levels in insulators, which are less surely assigned, HSE06 gave a value for 7, and was 0.54 eV off on average (8% of the insulator's calculated gap), mostly too low. That missed our marks, but beat predicting no change between like cases. Against 36 measured valence offsets at insulators, HSE06 was 0.73 eV off on average (36% of their size), mostly too low. That missed our marks, but beat predicting no change between like cases. HSE06's isotropic hyperfine couplings were a median of 22% from 9 measured ones. That missed our marks, but beat predicting no change between like cases. On Al₂O₃ on cation-terminated In₀.₅Ga₀.₅As(001): The disorder of so small a cell leaves a built-in field of about 0.5 V/nm in the film, in HSE06, which shifts its levels with depth."], "members": [{"member": "0.3 Å into the In₀.₅Ga₀.₅As from interface 2, the lower cation-terminated (001) face of In₀.₅Ga₀.₅As under Al₂O₃ (at In1, which was bonded to three O and two As)", "note": "In HSE06's charge +1 a neighbouring As has moved into the vacant site and left its own, which makes another defect. So a level between such a charge and another joins two different defects. In HSE06 these atoms have left their sites in the clean stack, by up to 3.4 Å: in charge +2, As16 and O251; in charge +1, 0, −1, −2 and −3, O251. The energies and levels of such a charge include that rearrangement. In charge +2 the atoms ended in different forms in HSE06 and r²SCAN, so part of their difference is one of structure. In HSE06's charge −1 the stack has rebonded well beyond the defect, and an atom over 5 Å away has moved by over 1 Å. Its energy and levels include that rearrangement. A cell of twice the area moves HSE06's energy of charge 0 by -0.16 eV and −1 by -0.18 eV, so the values aren't converged to better than that. In a cell of twice the area, charge +1 relaxed to other bonds, which is part of its change there. "}, {"member": "3.3 Å into the In₀.₅Ga₀.₅As from interface 2, the lower cation-terminated (001) face of In₀.₅Ga₀.₅As under Al₂O₃ (at In17, which was bonded to four As)", "note": "In HSE06's charge +3, +2 and +1 a neighbouring As has moved into the vacant site and left its own, which makes another defect. So a level between such a charge and another joins two different defects. In HSE06 these atoms have left their sites in the clean stack, by up to 2.8 Å: in charge 0 and −1, Ga2. The energies and levels of such a charge include that rearrangement. In HSE06's charge +3, +2, 0 and −1 one of the stack's own H atoms has left its bond (Ga2–H122), which makes another defect. Its energy and levels include that reaction.", "HSE06": 0.16, "HISS": 0.26, "TASK": -0.11, "r²SCAN": -0.08}, {"member": "9.3 Å into the In₀.₅Ga₀.₅As from interface 2, the lower cation-terminated (001) face of In₀.₅Ga₀.₅As under Al₂O₃ (at In51, which was bonded to four As)", "note": "In HSE06's charge +3, +2, +1 and 0 a neighbouring As has moved into the vacant site and left its own, which makes another defect. So a level between such a charge and another joins two different defects. In charge +2 the atoms ended in different forms in HSE06 and r²SCAN, so part of their difference is one of structure. A cell of twice the area moves HSE06's energy of charge 0 by +0.17 eV, so the values aren't converged to better than that.", "HISS": 0.56, "r²SCAN": 0.16}]}, {"quantity": "the level 0/−1, in eV over the valence edge of In₀.₅Ga₀.₅As", "methods_and_checks": ["Plane-wave PAW DFT, with waves that fade out about a cutoff of 510 eV and end at 561, the one k-point (¼, ¼, ¼) and 0.01 eV of Gaussian smearing. The meta-GGA r²SCAN and the screened hybrid HSE06 each relaxed all the atoms, at a fixed lattice. Each cell is a periodic stack of 200 to 350 atoms or so, and a charge's images are corrected for in a model of layered dielectrics. Each charge has the lowest form that a search found near that site with the charge kept at the defect. Where a level lies outside the stack's gap, one of its charges is only metastable, and may lie several eV over a form that gives its carrier to the bands. A layer's band edges are calculated apart, in the same functional on a k-mesh, and lined up by the potential at its inner atoms. They are the bulk material's, and lack a thin layer's confinement, though a monolayer's are those of the lone sheet. A crystal's have r²SCAN's shift from spin–orbit coupling, which nothing else has, and a glass's lie in the tails of its bands. Against 10 measured levels of dangling bonds at Si and SiC under SiO₂, HSE06 was 0.58 eV off on average (28% of the gap). That failed our check, as it did no better between like cases than predicting no change. On Si its +1/0 levels were on average 0.31 eV too low (28%), and its 0/−1 levels 0.13 eV too high (12%). On SiC those of a C adatom over a second-layer C, which may not be the measured centre, were 2.01 eV too high (62%). Against 46 measured levels of main-group defects in bulk crystals, placed in the middle of such stacks' channels, HSE06 gave a value for 43, and was 0.13 eV off on average (7% of the gap). That missed our marks, but beat predicting no change between like cases. Against 24 measured levels of transition metals placed likewise, HSE06 was 0.18 eV off on average (13% of the gap). That passed our check. Against 9 measured levels in insulators, which are less surely assigned, HSE06 gave a value for 7, and was 0.54 eV off on average (8% of the insulator's calculated gap), mostly too low. That missed our marks, but beat predicting no change between like cases. Against 36 measured valence offsets at insulators, HSE06 was 0.73 eV off on average (36% of their size), mostly too low. That missed our marks, but beat predicting no change between like cases. HSE06's isotropic hyperfine couplings were a median of 22% from 9 measured ones. That missed our marks, but beat predicting no change between like cases. On Al₂O₃ on cation-terminated In₀.₅Ga₀.₅As(001): The disorder of so small a cell leaves a built-in field of about 0.5 V/nm in the film, in HSE06, which shifts its levels with depth."], "members": [{"member": "0.3 Å into the In₀.₅Ga₀.₅As from interface 2, the lower cation-terminated (001) face of In₀.₅Ga₀.₅As under Al₂O₃ (at In1, which was bonded to three O and two As)", "note": "In HSE06 these two charges are never the lowest together. In HSE06's charge +1 a neighbouring As has moved into the vacant site and left its own, which makes another defect. So a level between such a charge and another joins two different defects. In HSE06 these atoms have left their sites in the clean stack, by up to 3.4 Å: in charge +2, As16 and O251; in charge +1, 0, −1, −2 and −3, O251. The energies and levels of such a charge include that rearrangement. In charge +2 the atoms ended in different forms in HSE06 and r²SCAN, so part of their difference is one of structure. In HSE06's charge −1 the stack has rebonded well beyond the defect, and an atom over 5 Å away has moved by over 1 Å. Its energy and levels include that rearrangement. A cell of twice the area moves HSE06's energy of charge 0 by -0.16 eV and −1 by -0.18 eV, so the values aren't converged to better than that. In a cell of twice the area, charge +1 relaxed to other bonds, which is part of its change there. ", "HISS": 0.05, "TASK": -0.38}, {"member": "3.3 Å into the In₀.₅Ga₀.₅As from interface 2, the lower cation-terminated (001) face of In₀.₅Ga₀.₅As under Al₂O₃ (at In17, which was bonded to four As)", "note": "In HSE06 these two charges are never the lowest together. In HSE06's charge +3, +2 and +1 a neighbouring As has moved into the vacant site and left its own, which makes another defect. So a level between such a charge and another joins two different defects. In HSE06 these atoms have left their sites in the clean stack, by up to 2.8 Å: in charge 0 and −1, Ga2. The energies and levels of such a charge include that rearrangement. In HSE06's charge +3, +2, 0 and −1 one of the stack's own H atoms has left its bond (Ga2–H122), which makes another defect. Its energy and levels include that reaction.", "HISS": 0.02, "TASK": -0.32, "r²SCAN": -0.36}, {"member": "6.4 Å into the In₀.₅Ga₀.₅As from interface 2, the lower cation-terminated (001) face of In₀.₅Ga₀.₅As under Al₂O₃ (at In33, which was bonded to four As)", "note": "In HSE06 these two charges are never the lowest together. In HSE06's charge +3, +2, +1 and 0 a neighbouring As has moved into the vacant site and left its own, which makes another defect. So a level between such a charge and another joins two different defects.", "HSE06": 0.3, "HISS": 0.4, "r²SCAN": 0.01}, {"member": "9.3 Å into the In₀.₅Ga₀.₅As from interface 2, the lower cation-terminated (001) face of In₀.₅Ga₀.₅As under Al₂O₃ (at In51, which was bonded to four As)", "note": "In HSE06 these two charges are never the lowest together. In HSE06's charge +3, +2, +1 and 0 a neighbouring As has moved into the vacant site and left its own, which makes another defect. So a level between such a charge and another joins two different defects. In charge +2 the atoms ended in different forms in HSE06 and r²SCAN, so part of their difference is one of structure. A cell of twice the area moves HSE06's energy of charge 0 by +0.17 eV, so the values aren't converged to better than that.", "HSE06": 0.25, "r²SCAN": -0.09}]}, {"quantity": "the level −1/−2, in eV over the valence edge of In₀.₅Ga₀.₅As", "methods_and_checks": ["Plane-wave PAW DFT, with waves that fade out about a cutoff of 510 eV and end at 561, the one k-point (¼, ¼, ¼) and 0.01 eV of Gaussian smearing. The meta-GGA r²SCAN and the screened hybrid HSE06 each relaxed all the atoms, at a fixed lattice. Each cell is a periodic stack of 200 to 350 atoms or so, and a charge's images are corrected for in a model of layered dielectrics. Each charge has the lowest form that a search found near that site with the charge kept at the defect. Where a level lies outside the stack's gap, one of its charges is only metastable, and may lie several eV over a form that gives its carrier to the bands. A layer's band edges are calculated apart, in the same functional on a k-mesh, and lined up by the potential at its inner atoms. They are the bulk material's, and lack a thin layer's confinement, though a monolayer's are those of the lone sheet. A crystal's have r²SCAN's shift from spin–orbit coupling, which nothing else has, and a glass's lie in the tails of its bands. Against 10 measured levels of dangling bonds at Si and SiC under SiO₂, HSE06 was 0.58 eV off on average (28% of the gap). That failed our check, as it did no better between like cases than predicting no change. On Si its +1/0 levels were on average 0.31 eV too low (28%), and its 0/−1 levels 0.13 eV too high (12%). On SiC those of a C adatom over a second-layer C, which may not be the measured centre, were 2.01 eV too high (62%). Against 46 measured levels of main-group defects in bulk crystals, placed in the middle of such stacks' channels, HSE06 gave a value for 43, and was 0.13 eV off on average (7% of the gap). That missed our marks, but beat predicting no change between like cases. Against 24 measured levels of transition metals placed likewise, HSE06 was 0.18 eV off on average (13% of the gap). That passed our check. Against 9 measured levels in insulators, which are less surely assigned, HSE06 gave a value for 7, and was 0.54 eV off on average (8% of the insulator's calculated gap), mostly too low. That missed our marks, but beat predicting no change between like cases. Against 36 measured valence offsets at insulators, HSE06 was 0.73 eV off on average (36% of their size), mostly too low. That missed our marks, but beat predicting no change between like cases. HSE06's isotropic hyperfine couplings were a median of 22% from 9 measured ones. That missed our marks, but beat predicting no change between like cases. On Al₂O₃ on cation-terminated In₀.₅Ga₀.₅As(001): The disorder of so small a cell leaves a built-in field of about 0.5 V/nm in the film, in HSE06, which shifts its levels with depth."], "members": [{"member": "0.3 Å into the In₀.₅Ga₀.₅As from interface 2, the lower cation-terminated (001) face of In₀.₅Ga₀.₅As under Al₂O₃ (at In1, which was bonded to three O and two As)", "note": "In HSE06 these two charges are never the lowest together. In HSE06's charge +1 a neighbouring As has moved into the vacant site and left its own, which makes another defect. So a level between such a charge and another joins two different defects. In HSE06 these atoms have left their sites in the clean stack, by up to 3.4 Å: in charge +2, As16 and O251; in charge +1, 0, −1, −2 and −3, O251. The energies and levels of such a charge include that rearrangement. In charge +2 the atoms ended in different forms in HSE06 and r²SCAN, so part of their difference is one of structure. In HSE06's charge −1 the stack has rebonded well beyond the defect, and an atom over 5 Å away has moved by over 1 Å. Its energy and levels include that rearrangement. A cell of twice the area moves HSE06's energy of charge 0 by -0.16 eV and −1 by -0.18 eV, so the values aren't converged to better than that. In a cell of twice the area, charge +1 relaxed to other bonds, which is part of its change there. "}, {"member": "6.4 Å into the In₀.₅Ga₀.₅As from interface 2, the lower cation-terminated (001) face of In₀.₅Ga₀.₅As under Al₂O₃ (at In33, which was bonded to four As)", "note": "In HSE06 these two charges are never the lowest together. In HSE06's charge +3, +2, +1 and 0 a neighbouring As has moved into the vacant site and left its own, which makes another defect. So a level between such a charge and another joins two different defects.", "HSE06": 0.36, "r²SCAN": 0.15}, {"member": "9.3 Å into the In₀.₅Ga₀.₅As from interface 2, the lower cation-terminated (001) face of In₀.₅Ga₀.₅As under Al₂O₃ (at In51, which was bonded to four As)", "note": "In HSE06 these two charges are never the lowest together. In HSE06's charge +3, +2, +1 and 0 a neighbouring As has moved into the vacant site and left its own, which makes another defect. So a level between such a charge and another joins two different defects. In charge +2 the atoms ended in different forms in HSE06 and r²SCAN, so part of their difference is one of structure. A cell of twice the area moves HSE06's energy of charge 0 by +0.17 eV, so the values aren't converged to better than that.", "HSE06": 0.36, "HISS": 0.56, "TASK": 0.3}]}, {"quantity": "the level −2/−3, in eV over the valence edge of In₀.₅Ga₀.₅As", "methods_and_checks": ["Plane-wave PAW DFT, with waves that fade out about a cutoff of 510 eV and end at 561, the one k-point (¼, ¼, ¼) and 0.01 eV of Gaussian smearing. The meta-GGA r²SCAN and the screened hybrid HSE06 each relaxed all the atoms, at a fixed lattice. Each cell is a periodic stack of 200 to 350 atoms or so, and a charge's images are corrected for in a model of layered dielectrics. Each charge has the lowest form that a search found near that site with the charge kept at the defect. Where a level lies outside the stack's gap, one of its charges is only metastable, and may lie several eV over a form that gives its carrier to the bands. A layer's band edges are calculated apart, in the same functional on a k-mesh, and lined up by the potential at its inner atoms. They are the bulk material's, and lack a thin layer's confinement, though a monolayer's are those of the lone sheet. A crystal's have r²SCAN's shift from spin–orbit coupling, which nothing else has, and a glass's lie in the tails of its bands. Against 10 measured levels of dangling bonds at Si and SiC under SiO₂, HSE06 was 0.58 eV off on average (28% of the gap). That failed our check, as it did no better between like cases than predicting no change. On Si its +1/0 levels were on average 0.31 eV too low (28%), and its 0/−1 levels 0.13 eV too high (12%). On SiC those of a C adatom over a second-layer C, which may not be the measured centre, were 2.01 eV too high (62%). Against 46 measured levels of main-group defects in bulk crystals, placed in the middle of such stacks' channels, HSE06 gave a value for 43, and was 0.13 eV off on average (7% of the gap). That missed our marks, but beat predicting no change between like cases. Against 24 measured levels of transition metals placed likewise, HSE06 was 0.18 eV off on average (13% of the gap). That passed our check. Against 9 measured levels in insulators, which are less surely assigned, HSE06 gave a value for 7, and was 0.54 eV off on average (8% of the insulator's calculated gap), mostly too low. That missed our marks, but beat predicting no change between like cases. Against 36 measured valence offsets at insulators, HSE06 was 0.73 eV off on average (36% of their size), mostly too low. That missed our marks, but beat predicting no change between like cases. HSE06's isotropic hyperfine couplings were a median of 22% from 9 measured ones. That missed our marks, but beat predicting no change between like cases. On Al₂O₃ on cation-terminated In₀.₅Ga₀.₅As(001): The disorder of so small a cell leaves a built-in field of about 0.5 V/nm in the film, in HSE06, which shifts its levels with depth."], "members": [{"member": "0.3 Å into the In₀.₅Ga₀.₅As from interface 2, the lower cation-terminated (001) face of In₀.₅Ga₀.₅As under Al₂O₃ (at In1, which was bonded to three O and two As)", "note": "In HSE06 these two charges are never the lowest together. In HSE06's charge +1 a neighbouring As has moved into the vacant site and left its own, which makes another defect. So a level between such a charge and another joins two different defects. In HSE06 these atoms have left their sites in the clean stack, by up to 3.4 Å: in charge +2, As16 and O251; in charge +1, 0, −1, −2 and −3, O251. The energies and levels of such a charge include that rearrangement. In charge +2 the atoms ended in different forms in HSE06 and r²SCAN, so part of their difference is one of structure. In HSE06's charge −1 the stack has rebonded well beyond the defect, and an atom over 5 Å away has moved by over 1 Å. Its energy and levels include that rearrangement. A cell of twice the area moves HSE06's energy of charge 0 by -0.16 eV and −1 by -0.18 eV, so the values aren't converged to better than that. In a cell of twice the area, charge +1 relaxed to other bonds, which is part of its change there. ", "HSE06": 0.81, "HISS": 1.0, "TASK": 0.71, "r²SCAN": 0.57}, {"member": "6.4 Å into the In₀.₅Ga₀.₅As from interface 2, the lower cation-terminated (001) face of In₀.₅Ga₀.₅As under Al₂O₃ (at In33, which was bonded to four As)", "note": "In HSE06's charge +3, +2, +1 and 0 a neighbouring As has moved into the vacant site and left its own, which makes another defect. So a level between such a charge and another joins two different defects.", "HSE06": 0.71, "HISS": 0.92, "TASK": 0.7}, {"member": "9.3 Å into the In₀.₅Ga₀.₅As from interface 2, the lower cation-terminated (001) face of In₀.₅Ga₀.₅As under Al₂O₃ (at In51, which was bonded to four As)", "note": "In HSE06's charge +3, +2, +1 and 0 a neighbouring As has moved into the vacant site and left its own, which makes another defect. So a level between such a charge and another joins two different defects. In charge +2 the atoms ended in different forms in HSE06 and r²SCAN, so part of their difference is one of structure. A cell of twice the area moves HSE06's energy of charge 0 by +0.17 eV, so the values aren't converged to better than that."}]}, {"quantity": "the formation energy of charge +2, in eV, with atoms exchanged with their elements and the Fermi level at the valence edge of In₀.₅Ga₀.₅As", "methods_and_checks": ["Plane-wave PAW DFT, with waves that fade out about a cutoff of 510 eV and end at 561, the one k-point (¼, ¼, ¼) and 0.01 eV of Gaussian smearing. The meta-GGA r²SCAN and the screened hybrid HSE06 each relaxed all the atoms, at a fixed lattice. Each cell is a periodic stack of 200 to 350 atoms or so, and a charge's images are corrected for in a model of layered dielectrics. Each charge has the lowest form that a search found near that site with the charge kept at the defect. Where a level lies outside the stack's gap, one of its charges is only metastable, and may lie several eV over a form that gives its carrier to the bands. A layer's band edges are calculated apart, in the same functional on a k-mesh, and lined up by the potential at its inner atoms. They are the bulk material's, and lack a thin layer's confinement, though a monolayer's are those of the lone sheet. A crystal's have r²SCAN's shift from spin–orbit coupling, which nothing else has, and a glass's lie in the tails of its bands. Against 10 measured levels of dangling bonds at Si and SiC under SiO₂, HSE06 was 0.58 eV off on average (28% of the gap). That failed our check, as it did no better between like cases than predicting no change. On Si its +1/0 levels were on average 0.31 eV too low (28%), and its 0/−1 levels 0.13 eV too high (12%). On SiC those of a C adatom over a second-layer C, which may not be the measured centre, were 2.01 eV too high (62%). Against 46 measured levels of main-group defects in bulk crystals, placed in the middle of such stacks' channels, HSE06 gave a value for 43, and was 0.13 eV off on average (7% of the gap). That missed our marks, but beat predicting no change between like cases. Against 24 measured levels of transition metals placed likewise, HSE06 was 0.18 eV off on average (13% of the gap). That passed our check. Against 9 measured levels in insulators, which are less surely assigned, HSE06 gave a value for 7, and was 0.54 eV off on average (8% of the insulator's calculated gap), mostly too low. That missed our marks, but beat predicting no change between like cases. Against 36 measured valence offsets at insulators, HSE06 was 0.73 eV off on average (36% of their size), mostly too low. That missed our marks, but beat predicting no change between like cases. HSE06's isotropic hyperfine couplings were a median of 22% from 9 measured ones. That missed our marks, but beat predicting no change between like cases. On Al₂O₃ on cation-terminated In₀.₅Ga₀.₅As(001): The disorder of so small a cell leaves a built-in field of about 0.5 V/nm in the film, in HSE06, which shifts its levels with depth."], "members": [{"member": "0.3 Å into the In₀.₅Ga₀.₅As from interface 2, the lower cation-terminated (001) face of In₀.₅Ga₀.₅As under Al₂O₃ (at In1, which was bonded to three O and two As)", "note": "In HSE06's charge +1 a neighbouring As has moved into the vacant site and left its own, which makes another defect. So a level between such a charge and another joins two different defects. In HSE06 these atoms have left their sites in the clean stack, by up to 3.4 Å: in charge +2, As16 and O251; in charge +1, 0, −1, −2 and −3, O251. The energies and levels of such a charge include that rearrangement. In charge +2 the atoms ended in different forms in HSE06 and r²SCAN, so part of their difference is one of structure. In HSE06's charge −1 the stack has rebonded well beyond the defect, and an atom over 5 Å away has moved by over 1 Å. Its energy and levels include that rearrangement. A cell of twice the area moves HSE06's energy of charge 0 by -0.16 eV and −1 by -0.18 eV, so the values aren't converged to better than that. In a cell of twice the area, charge +1 relaxed to other bonds, which is part of its change there. ", "HSE06": 2.78, "HISS": 2.97, "r²SCAN": 3.54}, {"member": "3.3 Å into the In₀.₅Ga₀.₅As from interface 2, the lower cation-terminated (001) face of In₀.₅Ga₀.₅As under Al₂O₃ (at In17, which was bonded to four As)", "note": "In HSE06's charge +3, +2 and +1 a neighbouring As has moved into the vacant site and left its own, which makes another defect. So a level between such a charge and another joins two different defects. In HSE06 these atoms have left their sites in the clean stack, by up to 2.8 Å: in charge 0 and −1, Ga2. The energies and levels of such a charge include that rearrangement. In HSE06's charge +3, +2, 0 and −1 one of the stack's own H atoms has left its bond (Ga2–H122), which makes another defect. Its energy and levels include that reaction.", "HSE06": 2.46, "HISS": 2.75, "r²SCAN": 2.95}, {"member": "6.4 Å into the In₀.₅Ga₀.₅As from interface 2, the lower cation-terminated (001) face of In₀.₅Ga₀.₅As under Al₂O₃ (at In33, which was bonded to four As)", "note": "In HSE06's charge +3, +2, +1 and 0 a neighbouring As has moved into the vacant site and left its own, which makes another defect. So a level between such a charge and another joins two different defects.", "HSE06": 3.15, "HISS": 3.41, "r²SCAN": 3.62}, {"member": "9.3 Å into the In₀.₅Ga₀.₅As from interface 2, the lower cation-terminated (001) face of In₀.₅Ga₀.₅As under Al₂O₃ (at In51, which was bonded to four As)", "note": "In HSE06's charge +3, +2, +1 and 0 a neighbouring As has moved into the vacant site and left its own, which makes another defect. So a level between such a charge and another joins two different defects. In charge +2 the atoms ended in different forms in HSE06 and r²SCAN, so part of their difference is one of structure. A cell of twice the area moves HSE06's energy of charge 0 by +0.17 eV, so the values aren't converged to better than that.", "HSE06": 3.14, "HISS": 3.39, "r²SCAN": 3.6}], "agreement": {"margin": 0.05, "all methods": {"on_each_member's_sign": {"agree": 4, "disagree": 0}, "on_each_pair's_order": {"agree": 5, "disagree": 0, "too_close_to_tell": 1}}, "HISS against HSE06": {"on_each_member's_sign": {"agree": 4, "disagree": 0}, "on_each_pair's_order": {"agree": 5, "disagree": 0, "too_close_to_tell": 1}, "mean_difference": 0.248, "mean_absolute_difference_as_percent_of_the_mean_size": 8.6, "mean_absolute_difference_in_changes_between_members_as_percent_of_their_mean_size": 12.8}, "r²SCAN against HSE06": {"on_each_member's_sign": {"agree": 4, "disagree": 0}, "on_each_pair's_order": {"agree": 5, "disagree": 0, "too_close_to_tell": 1}, "mean_difference": 0.545, "mean_absolute_difference_as_percent_of_the_mean_size": 18.9, "mean_absolute_difference_in_changes_between_members_as_percent_of_their_mean_size": 37.9}}}, {"quantity": "the formation energy of charge +1, in eV, with atoms exchanged with their elements and the Fermi level at the valence edge of In₀.₅Ga₀.₅As", "methods_and_checks": ["Plane-wave PAW DFT, with waves that fade out about a cutoff of 510 eV and end at 561, the one k-point (¼, ¼, ¼) and 0.01 eV of Gaussian smearing. The meta-GGA r²SCAN and the screened hybrid HSE06 each relaxed all the atoms, at a fixed lattice. Each cell is a periodic stack of 200 to 350 atoms or so, and a charge's images are corrected for in a model of layered dielectrics. Each charge has the lowest form that a search found near that site with the charge kept at the defect. Where a level lies outside the stack's gap, one of its charges is only metastable, and may lie several eV over a form that gives its carrier to the bands. A layer's band edges are calculated apart, in the same functional on a k-mesh, and lined up by the potential at its inner atoms. They are the bulk material's, and lack a thin layer's confinement, though a monolayer's are those of the lone sheet. A crystal's have r²SCAN's shift from spin–orbit coupling, which nothing else has, and a glass's lie in the tails of its bands. Against 10 measured levels of dangling bonds at Si and SiC under SiO₂, HSE06 was 0.58 eV off on average (28% of the gap). That failed our check, as it did no better between like cases than predicting no change. On Si its +1/0 levels were on average 0.31 eV too low (28%), and its 0/−1 levels 0.13 eV too high (12%). On SiC those of a C adatom over a second-layer C, which may not be the measured centre, were 2.01 eV too high (62%). Against 46 measured levels of main-group defects in bulk crystals, placed in the middle of such stacks' channels, HSE06 gave a value for 43, and was 0.13 eV off on average (7% of the gap). That missed our marks, but beat predicting no change between like cases. Against 24 measured levels of transition metals placed likewise, HSE06 was 0.18 eV off on average (13% of the gap). That passed our check. Against 9 measured levels in insulators, which are less surely assigned, HSE06 gave a value for 7, and was 0.54 eV off on average (8% of the insulator's calculated gap), mostly too low. That missed our marks, but beat predicting no change between like cases. Against 36 measured valence offsets at insulators, HSE06 was 0.73 eV off on average (36% of their size), mostly too low. That missed our marks, but beat predicting no change between like cases. HSE06's isotropic hyperfine couplings were a median of 22% from 9 measured ones. That missed our marks, but beat predicting no change between like cases. On Al₂O₃ on cation-terminated In₀.₅Ga₀.₅As(001): The disorder of so small a cell leaves a built-in field of about 0.5 V/nm in the film, in HSE06, which shifts its levels with depth."], "members": [{"member": "0.3 Å into the In₀.₅Ga₀.₅As from interface 2, the lower cation-terminated (001) face of In₀.₅Ga₀.₅As under Al₂O₃ (at In1, which was bonded to three O and two As)", "note": "In HSE06's charge +1 a neighbouring As has moved into the vacant site and left its own, which makes another defect. So a level between such a charge and another joins two different defects. In HSE06 these atoms have left their sites in the clean stack, by up to 3.4 Å: in charge +2, As16 and O251; in charge +1, 0, −1, −2 and −3, O251. The energies and levels of such a charge include that rearrangement. In charge +2 the atoms ended in different forms in HSE06 and r²SCAN, so part of their difference is one of structure. In HSE06's charge −1 the stack has rebonded well beyond the defect, and an atom over 5 Å away has moved by over 1 Å. Its energy and levels include that rearrangement. A cell of twice the area moves HSE06's energy of charge 0 by -0.16 eV and −1 by -0.18 eV, so the values aren't converged to better than that. In a cell of twice the area, charge +1 relaxed to other bonds, which is part of its change there. ", "r²SCAN": 2.72}, {"member": "3.3 Å into the In₀.₅Ga₀.₅As from interface 2, the lower cation-terminated (001) face of In₀.₅Ga₀.₅As under Al₂O₃ (at In17, which was bonded to four As)", "note": "In HSE06's charge +3, +2 and +1 a neighbouring As has moved into the vacant site and left its own, which makes another defect. So a level between such a charge and another joins two different defects. In HSE06 these atoms have left their sites in the clean stack, by up to 2.8 Å: in charge 0 and −1, Ga2. The energies and levels of such a charge include that rearrangement. In HSE06's charge +3, +2, 0 and −1 one of the stack's own H atoms has left its bond (Ga2–H122), which makes another defect. Its energy and levels include that reaction.", "HSE06": 2.08, "HISS": 2.44, "r²SCAN": 2.45}, {"member": "6.4 Å into the In₀.₅Ga₀.₅As from interface 2, the lower cation-terminated (001) face of In₀.₅Ga₀.₅As under Al₂O₃ (at In33, which was bonded to four As)", "note": "In HSE06's charge +3, +2, +1 and 0 a neighbouring As has moved into the vacant site and left its own, which makes another defect. So a level between such a charge and another joins two different defects.", "HSE06": 2.87, "HISS": 3.37, "r²SCAN": 3.13}, {"member": "9.3 Å into the In₀.₅Ga₀.₅As from interface 2, the lower cation-terminated (001) face of In₀.₅Ga₀.₅As under Al₂O₃ (at In51, which was bonded to four As)", "note": "In HSE06's charge +3, +2, +1 and 0 a neighbouring As has moved into the vacant site and left its own, which makes another defect. So a level between such a charge and another joins two different defects. In charge +2 the atoms ended in different forms in HSE06 and r²SCAN, so part of their difference is one of structure. A cell of twice the area moves HSE06's energy of charge 0 by +0.17 eV, so the values aren't converged to better than that.", "HSE06": 2.95, "HISS": 3.45, "r²SCAN": 3.21}]}, {"quantity": "the formation energy of charge 0, in eV, with atoms exchanged with their elements", "methods_and_checks": ["Plane-wave PAW DFT, with waves that fade out about a cutoff of 510 eV and end at 561, the one k-point (¼, ¼, ¼) and 0.01 eV of Gaussian smearing. The meta-GGA r²SCAN and the screened hybrid HSE06 each relaxed all the atoms, at a fixed lattice. Each cell is a periodic stack of 200 to 350 atoms or so, and a charge's images are corrected for in a model of layered dielectrics. Each charge has the lowest form that a search found near that site with the charge kept at the defect. Where a level lies outside the stack's gap, one of its charges is only metastable, and may lie several eV over a form that gives its carrier to the bands. A layer's band edges are calculated apart, in the same functional on a k-mesh, and lined up by the potential at its inner atoms. They are the bulk material's, and lack a thin layer's confinement, though a monolayer's are those of the lone sheet. A crystal's have r²SCAN's shift from spin–orbit coupling, which nothing else has, and a glass's lie in the tails of its bands. Against 10 measured levels of dangling bonds at Si and SiC under SiO₂, HSE06 was 0.58 eV off on average (28% of the gap). That failed our check, as it did no better between like cases than predicting no change. On Si its +1/0 levels were on average 0.31 eV too low (28%), and its 0/−1 levels 0.13 eV too high (12%). On SiC those of a C adatom over a second-layer C, which may not be the measured centre, were 2.01 eV too high (62%). Against 46 measured levels of main-group defects in bulk crystals, placed in the middle of such stacks' channels, HSE06 gave a value for 43, and was 0.13 eV off on average (7% of the gap). That missed our marks, but beat predicting no change between like cases. Against 24 measured levels of transition metals placed likewise, HSE06 was 0.18 eV off on average (13% of the gap). That passed our check. Against 9 measured levels in insulators, which are less surely assigned, HSE06 gave a value for 7, and was 0.54 eV off on average (8% of the insulator's calculated gap), mostly too low. That missed our marks, but beat predicting no change between like cases. Against 36 measured valence offsets at insulators, HSE06 was 0.73 eV off on average (36% of their size), mostly too low. That missed our marks, but beat predicting no change between like cases. HSE06's isotropic hyperfine couplings were a median of 22% from 9 measured ones. That missed our marks, but beat predicting no change between like cases. On Al₂O₃ on cation-terminated In₀.₅Ga₀.₅As(001): The disorder of so small a cell leaves a built-in field of about 0.5 V/nm in the film, in HSE06, which shifts its levels with depth."], "members": [{"member": "0.3 Å into the In₀.₅Ga₀.₅As from interface 2, the lower cation-terminated (001) face of In₀.₅Ga₀.₅As under Al₂O₃ (at In1, which was bonded to three O and two As)", "note": "In HSE06's charge +1 a neighbouring As has moved into the vacant site and left its own, which makes another defect. So a level between such a charge and another joins two different defects. In HSE06 these atoms have left their sites in the clean stack, by up to 3.4 Å: in charge +2, As16 and O251; in charge +1, 0, −1, −2 and −3, O251. The energies and levels of such a charge include that rearrangement. In charge +2 the atoms ended in different forms in HSE06 and r²SCAN, so part of their difference is one of structure. In HSE06's charge −1 the stack has rebonded well beyond the defect, and an atom over 5 Å away has moved by over 1 Å. Its energy and levels include that rearrangement. A cell of twice the area moves HSE06's energy of charge 0 by -0.16 eV and −1 by -0.18 eV, so the values aren't converged to better than that. In a cell of twice the area, charge +1 relaxed to other bonds, which is part of its change there. ", "HSE06": 2.94, "HISS": 3.27}, {"member": "3.3 Å into the In₀.₅Ga₀.₅As from interface 2, the lower cation-terminated (001) face of In₀.₅Ga₀.₅As under Al₂O₃ (at In17, which was bonded to four As)", "note": "In HSE06's charge +3, +2 and +1 a neighbouring As has moved into the vacant site and left its own, which makes another defect. So a level between such a charge and another joins two different defects. In HSE06 these atoms have left their sites in the clean stack, by up to 2.8 Å: in charge 0 and −1, Ga2. The energies and levels of such a charge include that rearrangement. In HSE06's charge +3, +2, 0 and −1 one of the stack's own H atoms has left its bond (Ga2–H122), which makes another defect. Its energy and levels include that reaction.", "HSE06": 2.58, "HISS": 2.94, "r²SCAN": 2.64}, {"member": "6.4 Å into the In₀.₅Ga₀.₅As from interface 2, the lower cation-terminated (001) face of In₀.₅Ga₀.₅As under Al₂O₃ (at In33, which was bonded to four As)", "note": "In HSE06's charge +3, +2, +1 and 0 a neighbouring As has moved into the vacant site and left its own, which makes another defect. So a level between such a charge and another joins two different defects.", "HSE06": 3.57, "HISS": 4.31, "r²SCAN": 3.56}, {"member": "9.3 Å into the In₀.₅Ga₀.₅As from interface 2, the lower cation-terminated (001) face of In₀.₅Ga₀.₅As under Al₂O₃ (at In51, which was bonded to four As)", "note": "In HSE06's charge +3, +2, +1 and 0 a neighbouring As has moved into the vacant site and left its own, which makes another defect. So a level between such a charge and another joins two different defects. In charge +2 the atoms ended in different forms in HSE06 and r²SCAN, so part of their difference is one of structure. A cell of twice the area moves HSE06's energy of charge 0 by +0.17 eV, so the values aren't converged to better than that.", "HSE06": 3.64, "HISS": 4.38, "r²SCAN": 3.62}], "agreement": {"margin": 0.05, "all methods": {"on_each_member's_sign": {"agree": 4, "disagree": 0}, "on_each_pair's_order": {"agree": 6, "disagree": 0}}, "HISS against HSE06": {"on_each_member's_sign": {"agree": 4, "disagree": 0}, "on_each_pair's_order": {"agree": 6, "disagree": 0}, "mean_difference": 0.542, "mean_absolute_difference_as_percent_of_the_mean_size": 17.0, "mean_absolute_difference_in_changes_between_members_as_percent_of_their_mean_size": 42.3}, "r²SCAN against HSE06": {"on_each_member's_sign": {"agree": 3, "disagree": 0}, "on_each_pair's_order": {"agree": 3, "disagree": 0}, "mean_difference": 0.01, "mean_absolute_difference_as_percent_of_the_mean_size": 0.9, "mean_absolute_difference_in_changes_between_members_as_percent_of_their_mean_size": 7.5}}}, {"quantity": "the formation energy of charge −1, in eV, with atoms exchanged with their elements and the Fermi level at the valence edge of In₀.₅Ga₀.₅As", "methods_and_checks": ["Plane-wave PAW DFT, with waves that fade out about a cutoff of 510 eV and end at 561, the one k-point (¼, ¼, ¼) and 0.01 eV of Gaussian smearing. The meta-GGA r²SCAN and the screened hybrid HSE06 each relaxed all the atoms, at a fixed lattice. Each cell is a periodic stack of 200 to 350 atoms or so, and a charge's images are corrected for in a model of layered dielectrics. Each charge has the lowest form that a search found near that site with the charge kept at the defect. Where a level lies outside the stack's gap, one of its charges is only metastable, and may lie several eV over a form that gives its carrier to the bands. A layer's band edges are calculated apart, in the same functional on a k-mesh, and lined up by the potential at its inner atoms. They are the bulk material's, and lack a thin layer's confinement, though a monolayer's are those of the lone sheet. A crystal's have r²SCAN's shift from spin–orbit coupling, which nothing else has, and a glass's lie in the tails of its bands. Against 10 measured levels of dangling bonds at Si and SiC under SiO₂, HSE06 was 0.58 eV off on average (28% of the gap). That failed our check, as it did no better between like cases than predicting no change. On Si its +1/0 levels were on average 0.31 eV too low (28%), and its 0/−1 levels 0.13 eV too high (12%). On SiC those of a C adatom over a second-layer C, which may not be the measured centre, were 2.01 eV too high (62%). Against 46 measured levels of main-group defects in bulk crystals, placed in the middle of such stacks' channels, HSE06 gave a value for 43, and was 0.13 eV off on average (7% of the gap). That missed our marks, but beat predicting no change between like cases. Against 24 measured levels of transition metals placed likewise, HSE06 was 0.18 eV off on average (13% of the gap). That passed our check. Against 9 measured levels in insulators, which are less surely assigned, HSE06 gave a value for 7, and was 0.54 eV off on average (8% of the insulator's calculated gap), mostly too low. That missed our marks, but beat predicting no change between like cases. Against 36 measured valence offsets at insulators, HSE06 was 0.73 eV off on average (36% of their size), mostly too low. That missed our marks, but beat predicting no change between like cases. HSE06's isotropic hyperfine couplings were a median of 22% from 9 measured ones. That missed our marks, but beat predicting no change between like cases. On Al₂O₃ on cation-terminated In₀.₅Ga₀.₅As(001): The disorder of so small a cell leaves a built-in field of about 0.5 V/nm in the film, in HSE06, which shifts its levels with depth."], "members": [{"member": "0.3 Å into the In₀.₅Ga₀.₅As from interface 2, the lower cation-terminated (001) face of In₀.₅Ga₀.₅As under Al₂O₃ (at In1, which was bonded to three O and two As)", "note": "In HSE06's charge +1 a neighbouring As has moved into the vacant site and left its own, which makes another defect. So a level between such a charge and another joins two different defects. In HSE06 these atoms have left their sites in the clean stack, by up to 3.4 Å: in charge +2, As16 and O251; in charge +1, 0, −1, −2 and −3, O251. The energies and levels of such a charge include that rearrangement. In charge +2 the atoms ended in different forms in HSE06 and r²SCAN, so part of their difference is one of structure. In HSE06's charge −1 the stack has rebonded well beyond the defect, and an atom over 5 Å away has moved by over 1 Å. Its energy and levels include that rearrangement. A cell of twice the area moves HSE06's energy of charge 0 by -0.16 eV and −1 by -0.18 eV, so the values aren't converged to better than that. In a cell of twice the area, charge +1 relaxed to other bonds, which is part of its change there. ", "HSE06": 2.8, "HISS": 3.32, "r²SCAN": 3.0}, {"member": "3.3 Å into the In₀.₅Ga₀.₅As from interface 2, the lower cation-terminated (001) face of In₀.₅Ga₀.₅As under Al₂O₃ (at In17, which was bonded to four As)", "note": "In HSE06's charge +3, +2 and +1 a neighbouring As has moved into the vacant site and left its own, which makes another defect. So a level between such a charge and another joins two different defects. In HSE06 these atoms have left their sites in the clean stack, by up to 2.8 Å: in charge 0 and −1, Ga2. The energies and levels of such a charge include that rearrangement. In HSE06's charge +3, +2, 0 and −1 one of the stack's own H atoms has left its bond (Ga2–H122), which makes another defect. Its energy and levels include that reaction.", "HSE06": 2.39, "HISS": 2.96, "r²SCAN": 2.28}, {"member": "6.4 Å into the In₀.₅Ga₀.₅As from interface 2, the lower cation-terminated (001) face of In₀.₅Ga₀.₅As under Al₂O₃ (at In33, which was bonded to four As)", "note": "In HSE06's charge +3, +2, +1 and 0 a neighbouring As has moved into the vacant site and left its own, which makes another defect. So a level between such a charge and another joins two different defects.", "HSE06": 3.88, "HISS": 4.71, "r²SCAN": 3.56}, {"member": "9.3 Å into the In₀.₅Ga₀.₅As from interface 2, the lower cation-terminated (001) face of In₀.₅Ga₀.₅As under Al₂O₃ (at In51, which was bonded to four As)", "note": "In HSE06's charge +3, +2, +1 and 0 a neighbouring As has moved into the vacant site and left its own, which makes another defect. So a level between such a charge and another joins two different defects. In charge +2 the atoms ended in different forms in HSE06 and r²SCAN, so part of their difference is one of structure. A cell of twice the area moves HSE06's energy of charge 0 by +0.17 eV, so the values aren't converged to better than that.", "HSE06": 3.89, "HISS": 4.56, "r²SCAN": 3.54}], "agreement": {"margin": 0.05, "all methods": {"on_each_member's_sign": {"agree": 4, "disagree": 0}, "on_each_pair's_order": {"agree": 5, "disagree": 0, "too_close_to_tell": 1}}, "HISS against HSE06": {"on_each_member's_sign": {"agree": 4, "disagree": 0}, "on_each_pair's_order": {"agree": 5, "disagree": 0, "too_close_to_tell": 1}, "mean_difference": 0.647, "mean_absolute_difference_as_percent_of_the_mean_size": 20.0, "mean_absolute_difference_in_changes_between_members_as_percent_of_their_mean_size": 18.5}, "r²SCAN against HSE06": {"on_each_member's_sign": {"agree": 4, "disagree": 0}, "on_each_pair's_order": {"agree": 5, "disagree": 0, "too_close_to_tell": 1}, "mean_difference": -0.145, "mean_absolute_difference_as_percent_of_the_mean_size": 7.6, "mean_absolute_difference_in_changes_between_members_as_percent_of_their_mean_size": 33.3}}}, {"quantity": "the formation energy of charge −2, in eV, with atoms exchanged with their elements and the Fermi level at the valence edge of In₀.₅Ga₀.₅As", "methods_and_checks": ["Plane-wave PAW DFT, with waves that fade out about a cutoff of 510 eV and end at 561, the one k-point (¼, ¼, ¼) and 0.01 eV of Gaussian smearing. The meta-GGA r²SCAN and the screened hybrid HSE06 each relaxed all the atoms, at a fixed lattice. Each cell is a periodic stack of 200 to 350 atoms or so, and a charge's images are corrected for in a model of layered dielectrics. Each charge has the lowest form that a search found near that site with the charge kept at the defect. Where a level lies outside the stack's gap, one of its charges is only metastable, and may lie several eV over a form that gives its carrier to the bands. A layer's band edges are calculated apart, in the same functional on a k-mesh, and lined up by the potential at its inner atoms. They are the bulk material's, and lack a thin layer's confinement, though a monolayer's are those of the lone sheet. A crystal's have r²SCAN's shift from spin–orbit coupling, which nothing else has, and a glass's lie in the tails of its bands. Against 10 measured levels of dangling bonds at Si and SiC under SiO₂, HSE06 was 0.58 eV off on average (28% of the gap). That failed our check, as it did no better between like cases than predicting no change. On Si its +1/0 levels were on average 0.31 eV too low (28%), and its 0/−1 levels 0.13 eV too high (12%). On SiC those of a C adatom over a second-layer C, which may not be the measured centre, were 2.01 eV too high (62%). Against 46 measured levels of main-group defects in bulk crystals, placed in the middle of such stacks' channels, HSE06 gave a value for 43, and was 0.13 eV off on average (7% of the gap). That missed our marks, but beat predicting no change between like cases. Against 24 measured levels of transition metals placed likewise, HSE06 was 0.18 eV off on average (13% of the gap). That passed our check. Against 9 measured levels in insulators, which are less surely assigned, HSE06 gave a value for 7, and was 0.54 eV off on average (8% of the insulator's calculated gap), mostly too low. That missed our marks, but beat predicting no change between like cases. Against 36 measured valence offsets at insulators, HSE06 was 0.73 eV off on average (36% of their size), mostly too low. That missed our marks, but beat predicting no change between like cases. HSE06's isotropic hyperfine couplings were a median of 22% from 9 measured ones. That missed our marks, but beat predicting no change between like cases. On Al₂O₃ on cation-terminated In₀.₅Ga₀.₅As(001): The disorder of so small a cell leaves a built-in field of about 0.5 V/nm in the film, in HSE06, which shifts its levels with depth."], "members": [{"member": "0.3 Å into the In₀.₅Ga₀.₅As from interface 2, the lower cation-terminated (001) face of In₀.₅Ga₀.₅As under Al₂O₃ (at In1, which was bonded to three O and two As)", "note": "In HSE06's charge +1 a neighbouring As has moved into the vacant site and left its own, which makes another defect. So a level between such a charge and another joins two different defects. In HSE06 these atoms have left their sites in the clean stack, by up to 3.4 Å: in charge +2, As16 and O251; in charge +1, 0, −1, −2 and −3, O251. The energies and levels of such a charge include that rearrangement. In charge +2 the atoms ended in different forms in HSE06 and r²SCAN, so part of their difference is one of structure. In HSE06's charge −1 the stack has rebonded well beyond the defect, and an atom over 5 Å away has moved by over 1 Å. Its energy and levels include that rearrangement. A cell of twice the area moves HSE06's energy of charge 0 by -0.16 eV and −1 by -0.18 eV, so the values aren't converged to better than that. In a cell of twice the area, charge +1 relaxed to other bonds, which is part of its change there. ", "HSE06": 4.26, "HISS": 4.99, "r²SCAN": 4.05}, {"member": "6.4 Å into the In₀.₅Ga₀.₅As from interface 2, the lower cation-terminated (001) face of In₀.₅Ga₀.₅As under Al₂O₃ (at In33, which was bonded to four As)", "note": "In HSE06's charge +3, +2, +1 and 0 a neighbouring As has moved into the vacant site and left its own, which makes another defect. So a level between such a charge and another joins two different defects.", "HSE06": 4.24, "HISS": 5.12, "r²SCAN": 3.71}, {"member": "9.3 Å into the In₀.₅Ga₀.₅As from interface 2, the lower cation-terminated (001) face of In₀.₅Ga₀.₅As under Al₂O₃ (at In51, which was bonded to four As)", "note": "In HSE06's charge +3, +2, +1 and 0 a neighbouring As has moved into the vacant site and left its own, which makes another defect. So a level between such a charge and another joins two different defects. In charge +2 the atoms ended in different forms in HSE06 and r²SCAN, so part of their difference is one of structure. A cell of twice the area moves HSE06's energy of charge 0 by +0.17 eV, so the values aren't converged to better than that.", "HSE06": 4.24, "HISS": 5.12, "r²SCAN": 3.72}], "agreement": {"margin": 0.05, "all methods": {"on_each_member's_sign": {"agree": 3, "disagree": 0}, "on_each_pair's_order": {"agree": 0, "disagree": 2, "too_close_to_tell": 1}}, "HISS against HSE06": {"on_each_member's_sign": {"agree": 3, "disagree": 0}, "on_each_pair's_order": {"agree": 0, "disagree": 0, "too_close_to_tell": 3}, "mean_difference": 0.83, "mean_absolute_difference_as_percent_of_the_mean_size": 19.5, "mean_absolute_difference_in_changes_between_members_as_percent_of_their_mean_size": null}, "r²SCAN against HSE06": {"on_each_member's_sign": {"agree": 3, "disagree": 0}, "on_each_pair's_order": {"agree": 0, "disagree": 0, "too_close_to_tell": 3}, "mean_difference": -0.42, "mean_absolute_difference_as_percent_of_the_mean_size": 9.9, "mean_absolute_difference_in_changes_between_members_as_percent_of_their_mean_size": null}}}, {"quantity": "the formation energy of charge −3, in eV, with atoms exchanged with their elements and the Fermi level at the valence edge of In₀.₅Ga₀.₅As", "methods_and_checks": ["Plane-wave PAW DFT, with waves that fade out about a cutoff of 510 eV and end at 561, the one k-point (¼, ¼, ¼) and 0.01 eV of Gaussian smearing. The meta-GGA r²SCAN and the screened hybrid HSE06 each relaxed all the atoms, at a fixed lattice. Each cell is a periodic stack of 200 to 350 atoms or so, and a charge's images are corrected for in a model of layered dielectrics. Each charge has the lowest form that a search found near that site with the charge kept at the defect. Where a level lies outside the stack's gap, one of its charges is only metastable, and may lie several eV over a form that gives its carrier to the bands. A layer's band edges are calculated apart, in the same functional on a k-mesh, and lined up by the potential at its inner atoms. They are the bulk material's, and lack a thin layer's confinement, though a monolayer's are those of the lone sheet. A crystal's have r²SCAN's shift from spin–orbit coupling, which nothing else has, and a glass's lie in the tails of its bands. Against 10 measured levels of dangling bonds at Si and SiC under SiO₂, HSE06 was 0.58 eV off on average (28% of the gap). That failed our check, as it did no better between like cases than predicting no change. On Si its +1/0 levels were on average 0.31 eV too low (28%), and its 0/−1 levels 0.13 eV too high (12%). On SiC those of a C adatom over a second-layer C, which may not be the measured centre, were 2.01 eV too high (62%). Against 46 measured levels of main-group defects in bulk crystals, placed in the middle of such stacks' channels, HSE06 gave a value for 43, and was 0.13 eV off on average (7% of the gap). That missed our marks, but beat predicting no change between like cases. Against 24 measured levels of transition metals placed likewise, HSE06 was 0.18 eV off on average (13% of the gap). That passed our check. Against 9 measured levels in insulators, which are less surely assigned, HSE06 gave a value for 7, and was 0.54 eV off on average (8% of the insulator's calculated gap), mostly too low. That missed our marks, but beat predicting no change between like cases. Against 36 measured valence offsets at insulators, HSE06 was 0.73 eV off on average (36% of their size), mostly too low. That missed our marks, but beat predicting no change between like cases. HSE06's isotropic hyperfine couplings were a median of 22% from 9 measured ones. That missed our marks, but beat predicting no change between like cases. On Al₂O₃ on cation-terminated In₀.₅Ga₀.₅As(001): The disorder of so small a cell leaves a built-in field of about 0.5 V/nm in the film, in HSE06, which shifts its levels with depth."], "members": [{"member": "0.3 Å into the In₀.₅Ga₀.₅As from interface 2, the lower cation-terminated (001) face of In₀.₅Ga₀.₅As under Al₂O₃ (at In1, which was bonded to three O and two As)", "note": "In HSE06's charge +1 a neighbouring As has moved into the vacant site and left its own, which makes another defect. So a level between such a charge and another joins two different defects. In HSE06 these atoms have left their sites in the clean stack, by up to 3.4 Å: in charge +2, As16 and O251; in charge +1, 0, −1, −2 and −3, O251. The energies and levels of such a charge include that rearrangement. In charge +2 the atoms ended in different forms in HSE06 and r²SCAN, so part of their difference is one of structure. In HSE06's charge −1 the stack has rebonded well beyond the defect, and an atom over 5 Å away has moved by over 1 Å. Its energy and levels include that rearrangement. A cell of twice the area moves HSE06's energy of charge 0 by -0.16 eV and −1 by -0.18 eV, so the values aren't converged to better than that. In a cell of twice the area, charge +1 relaxed to other bonds, which is part of its change there. ", "HSE06": 5.07, "HISS": 5.99, "r²SCAN": 4.62}, {"member": "6.4 Å into the In₀.₅Ga₀.₅As from interface 2, the lower cation-terminated (001) face of In₀.₅Ga₀.₅As under Al₂O₃ (at In33, which was bonded to four As)", "note": "In HSE06's charge +3, +2, +1 and 0 a neighbouring As has moved into the vacant site and left its own, which makes another defect. So a level between such a charge and another joins two different defects.", "HSE06": 4.95, "HISS": 6.04, "r²SCAN": 4.24}, {"member": "9.3 Å into the In₀.₅Ga₀.₅As from interface 2, the lower cation-terminated (001) face of In₀.₅Ga₀.₅As under Al₂O₃ (at In51, which was bonded to four As)", "note": "In HSE06's charge +3, +2, +1 and 0 a neighbouring As has moved into the vacant site and left its own, which makes another defect. So a level between such a charge and another joins two different defects. In charge +2 the atoms ended in different forms in HSE06 and r²SCAN, so part of their difference is one of structure. A cell of twice the area moves HSE06's energy of charge 0 by +0.17 eV, so the values aren't converged to better than that.", "HSE06": 4.88, "HISS": 5.98, "r²SCAN": 4.18}], "agreement": {"margin": 0.05, "all methods": {"on_each_member's_sign": {"agree": 3, "disagree": 0}, "on_each_pair's_order": {"agree": 1, "disagree": 0, "too_close_to_tell": 2}}, "HISS against HSE06": {"on_each_member's_sign": {"agree": 3, "disagree": 0}, "on_each_pair's_order": {"agree": 1, "disagree": 0, "too_close_to_tell": 2}, "mean_difference": 1.04, "mean_absolute_difference_as_percent_of_the_mean_size": 20.9, "mean_absolute_difference_in_changes_between_members_as_percent_of_their_mean_size": 94.7}, "r²SCAN against HSE06": {"on_each_member's_sign": {"agree": 3, "disagree": 0}, "on_each_pair's_order": {"agree": 3, "disagree": 0}, "mean_difference": -0.62, "mean_absolute_difference_as_percent_of_the_mean_size": 12.5, "mean_absolute_difference_in_changes_between_members_as_percent_of_their_mean_size": 136.8}}}, {"quantity": "the level +3/+2, in eV over the valence edge of In₀.₅Ga₀.₅As", "methods_and_checks": ["Plane-wave PAW DFT, with waves that fade out about a cutoff of 510 eV and end at 561, the one k-point (¼, ¼, ¼) and 0.01 eV of Gaussian smearing. The meta-GGA r²SCAN and the screened hybrid HSE06 each relaxed all the atoms, at a fixed lattice. Each cell is a periodic stack of 200 to 350 atoms or so, and a charge's images are corrected for in a model of layered dielectrics. Each charge has the lowest form that a search found near that site with the charge kept at the defect. Where a level lies outside the stack's gap, one of its charges is only metastable, and may lie several eV over a form that gives its carrier to the bands. A layer's band edges are calculated apart, in the same functional on a k-mesh, and lined up by the potential at its inner atoms. They are the bulk material's, and lack a thin layer's confinement, though a monolayer's are those of the lone sheet. A crystal's have r²SCAN's shift from spin–orbit coupling, which nothing else has, and a glass's lie in the tails of its bands. Against 10 measured levels of dangling bonds at Si and SiC under SiO₂, HSE06 was 0.58 eV off on average (28% of the gap). That failed our check, as it did no better between like cases than predicting no change. On Si its +1/0 levels were on average 0.31 eV too low (28%), and its 0/−1 levels 0.13 eV too high (12%). On SiC those of a C adatom over a second-layer C, which may not be the measured centre, were 2.01 eV too high (62%). Against 46 measured levels of main-group defects in bulk crystals, placed in the middle of such stacks' channels, HSE06 gave a value for 43, and was 0.13 eV off on average (7% of the gap). That missed our marks, but beat predicting no change between like cases. Against 24 measured levels of transition metals placed likewise, HSE06 was 0.18 eV off on average (13% of the gap). That passed our check. Against 9 measured levels in insulators, which are less surely assigned, HSE06 gave a value for 7, and was 0.54 eV off on average (8% of the insulator's calculated gap), mostly too low. That missed our marks, but beat predicting no change between like cases. Against 36 measured valence offsets at insulators, HSE06 was 0.73 eV off on average (36% of their size), mostly too low. That missed our marks, but beat predicting no change between like cases. HSE06's isotropic hyperfine couplings were a median of 22% from 9 measured ones. That missed our marks, but beat predicting no change between like cases. On Al₂O₃ on cation-terminated In₀.₅Ga₀.₅As(001): The disorder of so small a cell leaves a built-in field of about 0.5 V/nm in the film, in HSE06, which shifts its levels with depth."], "members": [{"member": "3.3 Å into the In₀.₅Ga₀.₅As from interface 2, the lower cation-terminated (001) face of In₀.₅Ga₀.₅As under Al₂O₃ (at In17, which was bonded to four As)", "note": "In HSE06 these two charges are never the lowest together. In HSE06's charge +3, +2 and +1 a neighbouring As has moved into the vacant site and left its own, which makes another defect. So a level between such a charge and another joins two different defects. In HSE06 these atoms have left their sites in the clean stack, by up to 2.8 Å: in charge 0 and −1, Ga2. The energies and levels of such a charge include that rearrangement. In HSE06's charge +3, +2, 0 and −1 one of the stack's own H atoms has left its bond (Ga2–H122), which makes another defect. Its energy and levels include that reaction.", "TASK": 0.5}, {"member": "6.4 Å into the In₀.₅Ga₀.₅As from interface 2, the lower cation-terminated (001) face of In₀.₅Ga₀.₅As under Al₂O₃ (at In33, which was bonded to four As)", "note": "In HSE06 these two charges are never the lowest together. In HSE06's charge +3, +2, +1 and 0 a neighbouring As has moved into the vacant site and left its own, which makes another defect. So a level between such a charge and another joins two different defects.", "HISS": 0.8, "r²SCAN": 0.38}, {"member": "9.3 Å into the In₀.₅Ga₀.₅As from interface 2, the lower cation-terminated (001) face of In₀.₅Ga₀.₅As under Al₂O₃ (at In51, which was bonded to four As)", "note": "In HSE06 these two charges are never the lowest together. In HSE06's charge +3, +2, +1 and 0 a neighbouring As has moved into the vacant site and left its own, which makes another defect. So a level between such a charge and another joins two different defects. In charge +2 the atoms ended in different forms in HSE06 and r²SCAN, so part of their difference is one of structure. A cell of twice the area moves HSE06's energy of charge 0 by +0.17 eV, so the values aren't converged to better than that.", "r²SCAN": -0.04}]}, {"quantity": "the level +3/+1, in eV over the valence edge of In₀.₅Ga₀.₅As", "methods_and_checks": ["Plane-wave PAW DFT, with waves that fade out about a cutoff of 510 eV and end at 561, the one k-point (¼, ¼, ¼) and 0.01 eV of Gaussian smearing. The meta-GGA r²SCAN and the screened hybrid HSE06 each relaxed all the atoms, at a fixed lattice. Each cell is a periodic stack of 200 to 350 atoms or so, and a charge's images are corrected for in a model of layered dielectrics. Each charge has the lowest form that a search found near that site with the charge kept at the defect. Where a level lies outside the stack's gap, one of its charges is only metastable, and may lie several eV over a form that gives its carrier to the bands. A layer's band edges are calculated apart, in the same functional on a k-mesh, and lined up by the potential at its inner atoms. They are the bulk material's, and lack a thin layer's confinement, though a monolayer's are those of the lone sheet. A crystal's have r²SCAN's shift from spin–orbit coupling, which nothing else has, and a glass's lie in the tails of its bands. Against 10 measured levels of dangling bonds at Si and SiC under SiO₂, HSE06 was 0.58 eV off on average (28% of the gap). That failed our check, as it did no better between like cases than predicting no change. On Si its +1/0 levels were on average 0.31 eV too low (28%), and its 0/−1 levels 0.13 eV too high (12%). On SiC those of a C adatom over a second-layer C, which may not be the measured centre, were 2.01 eV too high (62%). Against 46 measured levels of main-group defects in bulk crystals, placed in the middle of such stacks' channels, HSE06 gave a value for 43, and was 0.13 eV off on average (7% of the gap). That missed our marks, but beat predicting no change between like cases. Against 24 measured levels of transition metals placed likewise, HSE06 was 0.18 eV off on average (13% of the gap). That passed our check. Against 9 measured levels in insulators, which are less surely assigned, HSE06 gave a value for 7, and was 0.54 eV off on average (8% of the insulator's calculated gap), mostly too low. That missed our marks, but beat predicting no change between like cases. Against 36 measured valence offsets at insulators, HSE06 was 0.73 eV off on average (36% of their size), mostly too low. That missed our marks, but beat predicting no change between like cases. HSE06's isotropic hyperfine couplings were a median of 22% from 9 measured ones. That missed our marks, but beat predicting no change between like cases. On Al₂O₃ on cation-terminated In₀.₅Ga₀.₅As(001): The disorder of so small a cell leaves a built-in field of about 0.5 V/nm in the film, in HSE06, which shifts its levels with depth."], "members": [{"member": "3.3 Å into the In₀.₅Ga₀.₅As from interface 2, the lower cation-terminated (001) face of In₀.₅Ga₀.₅As under Al₂O₃ (at In17, which was bonded to four As)", "note": "In HSE06's charge +3, +2 and +1 a neighbouring As has moved into the vacant site and left its own, which makes another defect. So a level between such a charge and another joins two different defects. In HSE06 these atoms have left their sites in the clean stack, by up to 2.8 Å: in charge 0 and −1, Ga2. The energies and levels of such a charge include that rearrangement. In HSE06's charge +3, +2, 0 and −1 one of the stack's own H atoms has left its bond (Ga2–H122), which makes another defect. Its energy and levels include that reaction.", "HSE06": 0.05, "HISS": 0.16, "TASK": -0.03}, {"member": "6.4 Å into the In₀.₅Ga₀.₅As from interface 2, the lower cation-terminated (001) face of In₀.₅Ga₀.₅As under Al₂O₃ (at In33, which was bonded to four As)", "note": "In HSE06's charge +3, +2, +1 and 0 a neighbouring As has moved into the vacant site and left its own, which makes another defect. So a level between such a charge and another joins two different defects.", "HISS": 0.38, "TASK": -0.09, "r²SCAN": -0.05}, {"member": "9.3 Å into the In₀.₅Ga₀.₅As from interface 2, the lower cation-terminated (001) face of In₀.₅Ga₀.₅As under Al₂O₃ (at In51, which was bonded to four As)", "note": "In HSE06's charge +3, +2, +1 and 0 a neighbouring As has moved into the vacant site and left its own, which makes another defect. So a level between such a charge and another joins two different defects. In charge +2 the atoms ended in different forms in HSE06 and r²SCAN, so part of their difference is one of structure. A cell of twice the area moves HSE06's energy of charge 0 by +0.17 eV, so the values aren't converged to better than that.", "HSE06": 0.11, "HISS": 0.3, "TASK": -0.16, "r²SCAN": -0.22}]}, {"quantity": "the formation energy of charge +3, in eV, with atoms exchanged with their elements and the Fermi level at the valence edge of In₀.₅Ga₀.₅As", "methods_and_checks": ["Plane-wave PAW DFT, with waves that fade out about a cutoff of 510 eV and end at 561, the one k-point (¼, ¼, ¼) and 0.01 eV of Gaussian smearing. The meta-GGA r²SCAN and the screened hybrid HSE06 each relaxed all the atoms, at a fixed lattice. Each cell is a periodic stack of 200 to 350 atoms or so, and a charge's images are corrected for in a model of layered dielectrics. Each charge has the lowest form that a search found near that site with the charge kept at the defect. Where a level lies outside the stack's gap, one of its charges is only metastable, and may lie several eV over a form that gives its carrier to the bands. A layer's band edges are calculated apart, in the same functional on a k-mesh, and lined up by the potential at its inner atoms. They are the bulk material's, and lack a thin layer's confinement, though a monolayer's are those of the lone sheet. A crystal's have r²SCAN's shift from spin–orbit coupling, which nothing else has, and a glass's lie in the tails of its bands. Against 10 measured levels of dangling bonds at Si and SiC under SiO₂, HSE06 was 0.58 eV off on average (28% of the gap). That failed our check, as it did no better between like cases than predicting no change. On Si its +1/0 levels were on average 0.31 eV too low (28%), and its 0/−1 levels 0.13 eV too high (12%). On SiC those of a C adatom over a second-layer C, which may not be the measured centre, were 2.01 eV too high (62%). Against 46 measured levels of main-group defects in bulk crystals, placed in the middle of such stacks' channels, HSE06 gave a value for 43, and was 0.13 eV off on average (7% of the gap). That missed our marks, but beat predicting no change between like cases. Against 24 measured levels of transition metals placed likewise, HSE06 was 0.18 eV off on average (13% of the gap). That passed our check. Against 9 measured levels in insulators, which are less surely assigned, HSE06 gave a value for 7, and was 0.54 eV off on average (8% of the insulator's calculated gap), mostly too low. That missed our marks, but beat predicting no change between like cases. Against 36 measured valence offsets at insulators, HSE06 was 0.73 eV off on average (36% of their size), mostly too low. That missed our marks, but beat predicting no change between like cases. HSE06's isotropic hyperfine couplings were a median of 22% from 9 measured ones. That missed our marks, but beat predicting no change between like cases. On Al₂O₃ on cation-terminated In₀.₅Ga₀.₅As(001): The disorder of so small a cell leaves a built-in field of about 0.5 V/nm in the film, in HSE06, which shifts its levels with depth."], "members": [{"member": "3.3 Å into the In₀.₅Ga₀.₅As from interface 2, the lower cation-terminated (001) face of In₀.₅Ga₀.₅As under Al₂O₃ (at In17, which was bonded to four As)", "note": "In HSE06's charge +3, +2 and +1 a neighbouring As has moved into the vacant site and left its own, which makes another defect. So a level between such a charge and another joins two different defects. In HSE06 these atoms have left their sites in the clean stack, by up to 2.8 Å: in charge 0 and −1, Ga2. The energies and levels of such a charge include that rearrangement. In HSE06's charge +3, +2, 0 and −1 one of the stack's own H atoms has left its bond (Ga2–H122), which makes another defect. Its energy and levels include that reaction.", "HSE06": 1.97, "HISS": 2.11, "r²SCAN": 2.73}, {"member": "6.4 Å into the In₀.₅Ga₀.₅As from interface 2, the lower cation-terminated (001) face of In₀.₅Ga₀.₅As under Al₂O₃ (at In33, which was bonded to four As)", "note": "In HSE06's charge +3, +2, +1 and 0 a neighbouring As has moved into the vacant site and left its own, which makes another defect. So a level between such a charge and another joins two different defects.", "HSE06": 2.51, "HISS": 2.61, "r²SCAN": 3.24}, {"member": "9.3 Å into the In₀.₅Ga₀.₅As from interface 2, the lower cation-terminated (001) face of In₀.₅Ga₀.₅As under Al₂O₃ (at In51, which was bonded to four As)", "note": "In HSE06's charge +3, +2, +1 and 0 a neighbouring As has moved into the vacant site and left its own, which makes another defect. So a level between such a charge and another joins two different defects. In charge +2 the atoms ended in different forms in HSE06 and r²SCAN, so part of their difference is one of structure. A cell of twice the area moves HSE06's energy of charge 0 by +0.17 eV, so the values aren't converged to better than that.", "HSE06": 2.73, "HISS": 2.85, "r²SCAN": 3.64}], "agreement": {"margin": 0.05, "all methods": {"on_each_member's_sign": {"agree": 3, "disagree": 0}, "on_each_pair's_order": {"agree": 3, "disagree": 0}}, "HISS against HSE06": {"on_each_member's_sign": {"agree": 3, "disagree": 0}, "on_each_pair's_order": {"agree": 3, "disagree": 0}, "mean_difference": 0.12, "mean_absolute_difference_as_percent_of_the_mean_size": 5.0, "mean_absolute_difference_in_changes_between_members_as_percent_of_their_mean_size": 5.3}, "r²SCAN against HSE06": {"on_each_member's_sign": {"agree": 3, "disagree": 0}, "on_each_pair's_order": {"agree": 3, "disagree": 0}, "mean_difference": 0.8, "mean_absolute_difference_as_percent_of_the_mean_size": 33.3, "mean_absolute_difference_in_changes_between_members_as_percent_of_their_mean_size": 23.7}}}, {"quantity": "the level +1/−2, in eV over the valence edge of In₀.₅Ga₀.₅As", "methods_and_checks": ["Plane-wave PAW DFT, with waves that fade out about a cutoff of 510 eV and end at 561, the one k-point (¼, ¼, ¼) and 0.01 eV of Gaussian smearing. The meta-GGA r²SCAN and the screened hybrid HSE06 each relaxed all the atoms, at a fixed lattice. Each cell is a periodic stack of 200 to 350 atoms or so, and a charge's images are corrected for in a model of layered dielectrics. Each charge has the lowest form that a search found near that site with the charge kept at the defect. Where a level lies outside the stack's gap, one of its charges is only metastable, and may lie several eV over a form that gives its carrier to the bands. A layer's band edges are calculated apart, in the same functional on a k-mesh, and lined up by the potential at its inner atoms. They are the bulk material's, and lack a thin layer's confinement, though a monolayer's are those of the lone sheet. A crystal's have r²SCAN's shift from spin–orbit coupling, which nothing else has, and a glass's lie in the tails of its bands. Against 10 measured levels of dangling bonds at Si and SiC under SiO₂, HSE06 was 0.58 eV off on average (28% of the gap). That failed our check, as it did no better between like cases than predicting no change. On Si its +1/0 levels were on average 0.31 eV too low (28%), and its 0/−1 levels 0.13 eV too high (12%). On SiC those of a C adatom over a second-layer C, which may not be the measured centre, were 2.01 eV too high (62%). Against 46 measured levels of main-group defects in bulk crystals, placed in the middle of such stacks' channels, HSE06 gave a value for 43, and was 0.13 eV off on average (7% of the gap). That missed our marks, but beat predicting no change between like cases. Against 24 measured levels of transition metals placed likewise, HSE06 was 0.18 eV off on average (13% of the gap). That passed our check. Against 9 measured levels in insulators, which are less surely assigned, HSE06 gave a value for 7, and was 0.54 eV off on average (8% of the insulator's calculated gap), mostly too low. That missed our marks, but beat predicting no change between like cases. Against 36 measured valence offsets at insulators, HSE06 was 0.73 eV off on average (36% of their size), mostly too low. That missed our marks, but beat predicting no change between like cases. HSE06's isotropic hyperfine couplings were a median of 22% from 9 measured ones. That missed our marks, but beat predicting no change between like cases. On Al₂O₃ on cation-terminated In₀.₅Ga₀.₅As(001): The disorder of so small a cell leaves a built-in field of about 0.5 V/nm in the film, in HSE06, which shifts its levels with depth."], "members": [{"member": "6.4 Å into the In₀.₅Ga₀.₅As from interface 2, the lower cation-terminated (001) face of In₀.₅Ga₀.₅As under Al₂O₃ (at In33, which was bonded to four As)", "note": "In HSE06's charge +3, +2, +1 and 0 a neighbouring As has moved into the vacant site and left its own, which makes another defect. So a level between such a charge and another joins two different defects.", "HISS": 0.58, "TASK": 0.25}, {"member": "9.3 Å into the In₀.₅Ga₀.₅As from interface 2, the lower cation-terminated (001) face of In₀.₅Ga₀.₅As under Al₂O₃ (at In51, which was bonded to four As)", "note": "In HSE06's charge +3, +2, +1 and 0 a neighbouring As has moved into the vacant site and left its own, which makes another defect. So a level between such a charge and another joins two different defects. In charge +2 the atoms ended in different forms in HSE06 and r²SCAN, so part of their difference is one of structure. A cell of twice the area moves HSE06's energy of charge 0 by +0.17 eV, so the values aren't converged to better than that.", "HSE06": 0.43, "HISS": 0.56, "TASK": 0.22, "r²SCAN": 0.17}]}]}